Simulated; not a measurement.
{"material": "amorphous SiO₂/largely crystalline HfO₂ with an oxide layer of 75% Al and 25% La", "family": "dipole layers between amorphous silica and largely crystalline hafnia", "design": {"dopant": "Al", "codopant": "La", "share": 25}, "added_cations_1e14_per_cm2": {"Al": 5.44, "La": 1.81}, "method": "Learned potentials made this structure. NEP89 quenched the two films, and PET-MAD relaxed them, and then, with every mass set to 25 u, melted the middle of the stack at 5000 K, held it at 3200 K for 4.5 ps, cooled it to 1400 K in 9 ps and then to 100 K, and relaxed it. r²SCAN at 500 eV (PAW, Γ point, dipole correction) then relaxed it for up to 12 steps, towards 0.12 eV/Å. Atoms tagged 0 stayed where the potentials put them, and those tagged 2 moved as one body. The undoped stacks' and crystalline oxides' values were calculated beforehand in the DFT code, with the same PAW files. A threshold shift is the vacuum step of a blank, which is the same stack with a layer of HfO₂, less this stack's.", "check_against_measurements": "This method missed its check: for six elements, differences between mean shifts were 0.32 V off, where 0.25 was allowed and predicting no change gives 0.44. That supports a large change's direction, and not its size. The other quantities are unchecked. Measured with Al alone, in other stacks: +40 mV for each 10¹⁴/cm² (Suarez-Segovia et al., IEEE Electron Device Letters), and +0.12 V for 0.56 nm of its oxide (Zheng et al., IEEE Transactions on Electron Devices, 2022).", "limits": "There is no silicon channel, gate metal or fixed charge, and the layer was put at the interface by hand. The potentials have no explicit long-range electrostatics. PET-MAD's energies favour large dipoles more than r²SCAN's do, so it probably exaggerates differences between layers. The slab's free faces can set its gap. The melt's height is fixed by an assumed volume for each oxide, which the added thickness mostly repeats.", "note": "This is one small glass. Its step scatters from glass to glass by 0.6 to 1.2 V, depending on the layer, so only the mean of many is a prediction. A state's shares are as the DFT code divides it among the atoms, and another division would give other shares.", "zero_of_the_shifts": "The blank only adds HfO₂ to HfO₂, which should shift nothing, yet its vacuum step lies 0.26 ± 0.05 V from that of the stack with no layer, for an unknown cause. So the zero of these shifts is unsure by about that much, and those from the blank were mostly more negative than the measured ones. This layer's mean shift is negative from the blank and positive from the stack with no layer, so the calculation doesn't show which way it moves a threshold.", "threshold_shift_of_all_cells_V": {"mean": -0.22, "standard_error": 0.081, "cells": 126, "mean_from_the_stack_with_no_layer": 0.052}, "r2SCAN": {"vacuum_step_hafnia_less_silica_eV": -2.368, "slab_gap_eV": 3.457, "highest_filled_state_shares": {"Si": 0.02, "O": 0.95, "Hf": 0.0, "Al": 0.02, "La": 0.0}, "lowest_empty_state_shares": {"Si": 0.0, "O": 0.39, "Hf": 0.61, "Al": 0.0, "La": 0.0}, "threshold_shift_V": 0.286, "largest_force_left_eV_per_angstrom": 0.117, "dopants": {"Al": {"effective_coordination_number": 4.07, "oxygen_bond_angstrom": 1.783, "share_of_its_oxygens_on_Si": 0.38, "share_of_its_oxygens_on_Hf": 0.62}, "La": {"effective_coordination_number": 5.54, "oxygen_bond_angstrom": 2.452, "share_of_its_oxygens_on_Si": 0.55, "share_of_its_oxygens_on_Hf": 0.55}}, "Si_O_Si_bridges": 42, "oxygens_on_one_Si": 12, "O_O_bonds": 0}, "structure_from_the_learned_potentials": {"cell_angstrom": [10.5, 10.5, 29.0], "elements": "Si Si Si O O Si O Si O O O O O Si O Si O Si O O O Si O O Si O O O O O Si Si Si O Si Si O Si O O O O Si O Si O O O O O Si Si O O O Si Si O O O Si O O Si O O O O O O O O Hf O O O Hf O O O O O O O O O O O Hf Hf O O O O Hf O Hf Hf Hf Hf Hf O O O O Hf O Hf O Hf Hf O O O O Hf O O Hf O Hf Hf Hf O O Hf Hf O Hf Hf O O O O Hf O O O O O O O O O Al O O O O Al O La Al O Al Al O Al O O O La O O", "tags": "10000010011110101010001000001111110011000001101000111111111011110110100012221221221222211111122111212121121212221121112221122111221221211122122111111111111111111111", "positions_angstrom": [[4.662, 7.488, 11.514], [4.351, 6.326, 8.972], [2.448, 8.462, 8.123], [2.838, 4.144, 6.283], [7.627, 9.33, 5.425], [5.653, 1.527, 7.872], [5.238, 0.63, 9.153], [7.677, 0.293, 6.12], [6.146, 0.677, 6.553], [2.137, 2.361, 12.58], [8.62, 7.594, 12.592], [3.978, 6.363, 10.54], [1.975, 6.59, 14.785], [7.079, 5.138, 6.225], [7.843, 9.994, 11.607], [1.261, 4.443, 6.533], [1.699, 4.145, 10.644], [0.442, 7.311, 6.474], [4.705, 8.901, 10.718], [1.574, 8.473, 6.739], [0.241, 3.421, 5.732], [9.214, 2.897, 6.048], [9.82, 3.105, 12.332], [8.537, 1.519, 5.389], [8.112, 7.9, 6.055], [5.745, 7.101, 8.813], [7.882, 7.853, 7.676], [10.353, 6.924, 7.924], [9.528, 3.999, 9.996], [6.269, 0.598, 15.196], [0.058, 7.638, 9.435], [9.279, 10.226, 10.882], [7.779, 6.649, 11.672], [0.272, 6.231, 10.241], [7.291, 6.694, 8.665], [4.309, 4.074, 6.961], [4.405, 0.988, 13.332], [4.936, 1.361, 14.866], [3.362, 9.729, 8.471], [4.557, 2.524, 7.274], [8.149, 4.062, 5.664], [8.451, 0.153, 7.537], [8.473, 1.536, 8.406], [9.621, 8.831, 9.991], [4.154, 10.17, 9.836], [7.405, 5.312, 7.817], [1.502, 8.369, 9.413], [3.285, 7.091, 8.037], [7.002, 2.208, 8.476], [9.685, 7.836, 5.621], [3.258, 6.331, 13.859], [8.675, 3.694, 11.356], [8.016, 6.67, 10.071], [2.94, 5.004, 12.927], [8.971, 9.917, 14.354], [9.762, 3.05, 13.941], [3.526, 1.595, 12.131], [9.119, 1.009, 9.826], [1.487, 9.85, 14.651], [4.376, 4.826, 8.396], [2.61, 3.8, 11.908], [6.132, 6.836, 11.907], [4.134, 3.098, 11.604], [0.479, 4.698, 9.697], [0.984, 4.418, 8.152], [3.329, 0.559, 10.919], [4.108, 8.448, 15.958], [9.368, 2.627, 7.646], [10.381, 10.428, 12.064], [7.318, 6.586, 5.491], [1.026, 5.926, 5.895], [5.529, 4.662, 6.036], [1.138, 9.84, 19.402], [3.782, 6.381, 21.789], [6.27, 1.135, 23.548], [3.782, 9.881, 21.79], [6.286, 2.764, 19.463], [6.312, 6.382, 21.591], [1.065, 6.377, 21.612], [5.582, 4.673, 19.807], [6.269, 4.632, 23.545], [3.47, 1.127, 23.609], [5.036, 1.077, 19.949], [8.709, 8.129, 23.611], [1.024, 4.628, 23.568], [6.269, 8.138, 23.541], [9.039, 2.874, 21.797], [3.735, 7.528, 12.842], [6.425, 9.878, 19.562], [3.866, 8.09, 18.05], [2.424, 4.566, 19.501], [10.353, 4.73, 19.899], [2.082, 4.09, 16.472], [6.311, 9.888, 21.587], [2.321, 6.378, 23.192], [6.663, 8.737, 14.224], [1.451, 6.392, 19.41], [6.071, 7.469, 15.557], [10.157, 1.126, 22.091], [9.153, 1.384, 18.312], [7.562, 9.879, 23.176], [2.451, 8.196, 19.611], [1.066, 9.879, 21.611], [5.003, 2.62, 17.889], [2.352, 1.273, 19.162], [2.321, 2.877, 23.191], [2.818, 6.433, 17.748], [10.154, 4.626, 22.094], [4.595, 5.981, 14.751], [7.562, 6.379, 23.178], [2.321, 9.878, 23.192], [9.038, 9.877, 21.795], [10.422, 8.081, 19.934], [5.123, 8.078, 19.909], [6.314, 2.877, 21.589], [1.272, 2.994, 19.545], [10.43, 2.968, 18.077], [7.968, 3.291, 18.583], [7.562, 2.875, 23.177], [3.469, 8.128, 23.608], [4.9, 4.631, 22.072], [0.893, 5.491, 16.055], [6.477, 6.5, 19.449], [1.066, 2.872, 21.609], [3.785, 2.88, 21.792], [9.156, 7.987, 18.144], [3.946, 0.916, 18.019], [7.729, 8.493, 16.639], [4.899, 8.132, 22.07], [4.902, 1.131, 22.071], [0.304, 6.771, 17.706], [1.025, 8.13, 23.568], [8.708, 4.625, 23.609], [2.515, 9.734, 17.579], [10.155, 8.129, 22.094], [8.275, 6.067, 18.751], [10.46, 1.098, 20.008], [7.58, 1.0, 19.555], [1.026, 1.13, 23.568], [8.712, 1.125, 23.61], [8.177, 3.325, 14.42], [9.039, 6.378, 21.799], [3.468, 4.63, 23.606], [7.676, 8.354, 19.488], [7.994, 9.132, 13.103], [3.738, 0.812, 15.912], [5.0, 2.983, 14.939], [7.17, 5.846, 15.057], [8.174, 5.137, 12.101], [9.24, 4.525, 18.438], [8.312, 0.779, 16.758], [6.096, 4.024, 13.131], [2.798, 9.712, 15.718], [7.265, 2.961, 11.468], [7.702, 10.123, 15.61], [8.556, 4.843, 15.237], [5.547, 6.765, 17.617], [0.098, 0.092, 13.849], [9.398, 4.988, 16.728], [10.453, 1.75, 14.482], [5.192, 9.856, 17.999], [4.194, 4.604, 16.84], [10.285, 4.574, 14.494], [10.09, 9.853, 18.118]]}, "structure_after_r2SCAN": {"cell_angstrom": [10.5, 10.5, 29.0], "elements": "Si Si Si O O Si O Si O O O O O Si O Si O Si O O O Si O O Si O O O O O Si Si Si O Si Si O Si O O O O Si O Si O O O O O Si Si O O O Si Si O O O Si O O Si O O O O O O O O Hf O O O Hf O O O O O O O O O O O Hf Hf O O O O Hf O Hf Hf Hf Hf Hf O O O O Hf O Hf O Hf Hf O O O O Hf O O Hf O Hf Hf Hf O O Hf Hf O Hf Hf O O O O Hf O O O O O O O O O Al O O O O Al O La Al O Al Al O Al O O O La O O", "tags": "10000010011110101010001000001111110011000001101000111111111011110110100012221221221222211111122111212121121212221121112221122111221221211122122111111111111111111111", "positions_angstrom": [[4.619, 7.505, 11.492], [4.351, 6.326, 8.972], [2.448, 8.462, 8.123], [2.838, 4.144, 6.283], [7.627, 9.33, 5.425], [5.653, 1.527, 7.872], [5.222, 0.654, 9.169], [7.677, 0.293, 6.12], [6.146, 0.677, 6.553], [2.028, 2.341, 12.552], [8.584, 7.58, 12.582], [3.96, 6.356, 10.533], [1.793, 6.582, 14.621], [7.079, 5.138, 6.225], [7.774, 9.954, 11.48], [1.261, 4.443, 6.533], [1.57, 4.104, 10.624], [0.442, 7.311, 6.474], [4.692, 8.919, 10.712], [1.574, 8.473, 6.739], [0.241, 3.421, 5.732], [9.214, 2.897, 6.048], [9.655, 2.995, 12.203], [8.537, 1.519, 5.389], [8.112, 7.9, 6.055], [5.745, 7.101, 8.813], [7.882, 7.853, 7.676], [10.353, 6.924, 7.924], [9.432, 4.063, 9.922], [6.073, 0.587, 15.112], [0.06, 7.64, 9.422], [9.234, 10.21, 10.811], [7.734, 6.633, 11.67], [0.252, 6.242, 10.239], [7.291, 6.694, 8.665], [4.309, 4.074, 6.961], [4.294, 0.956, 13.213], [4.767, 1.368, 14.745], [3.362, 9.729, 8.471], [4.557, 2.524, 7.274], [8.149, 4.062, 5.664], [8.451, 0.153, 7.537], [8.473, 1.536, 8.406], [9.602, 8.832, 9.928], [4.136, 10.18, 9.82], [7.405, 5.312, 7.817], [1.506, 8.364, 9.416], [3.285, 7.091, 8.037], [7.002, 2.208, 8.476], [9.685, 7.836, 5.621], [3.113, 6.337, 13.749], [8.562, 3.704, 11.249], [7.997, 6.668, 10.079], [2.855, 4.99, 12.837], [8.823, 9.935, 14.245], [9.602, 2.994, 13.81], [3.39, 1.571, 12.044], [9.119, 1.032, 9.815], [1.334, 9.834, 14.517], [4.376, 4.826, 8.396], [2.499, 3.767, 11.858], [6.083, 6.838, 11.903], [3.999, 3.064, 11.496], [0.409, 4.716, 9.658], [0.984, 4.418, 8.152], [3.208, 0.536, 10.841], [3.939, 8.449, 15.787], [9.368, 2.627, 7.646], [10.306, 10.414, 12.003], [7.318, 6.586, 5.491], [1.026, 5.926, 5.895], [5.529, 4.662, 6.036], [0.952, 9.836, 19.188], [3.582, 6.37, 21.574], [6.069, 1.124, 23.334], [3.582, 9.869, 21.576], [6.099, 2.754, 19.25], [6.111, 6.37, 21.377], [0.864, 6.366, 21.398], [5.397, 4.663, 19.578], [6.068, 4.621, 23.331], [3.269, 1.116, 23.394], [4.841, 1.061, 19.746], [8.508, 8.118, 23.397], [0.823, 4.616, 23.354], [6.069, 8.126, 23.327], [8.838, 2.863, 21.582], [3.638, 7.55, 12.782], [6.247, 9.865, 19.352], [3.688, 8.082, 17.869], [2.224, 4.546, 19.333], [10.146, 4.707, 19.693], [1.899, 4.081, 16.31], [6.11, 9.877, 21.373], [2.12, 6.367, 22.977], [6.54, 8.762, 14.083], [1.272, 6.384, 19.219], [5.911, 7.455, 15.373], [9.956, 1.115, 21.877], [8.956, 1.382, 18.106], [7.361, 9.868, 22.962], [2.257, 8.198, 19.425], [0.865, 9.868, 21.396], [4.82, 2.599, 17.694], [2.148, 1.262, 18.979], [2.12, 2.865, 22.977], [2.662, 6.418, 17.599], [9.953, 4.614, 21.88], [4.426, 5.976, 14.662], [7.361, 6.368, 22.964], [2.12, 9.867, 22.978], [8.838, 9.866, 21.58], [10.226, 8.062, 19.732], [4.936, 8.067, 19.705], [6.113, 2.866, 21.374], [1.066, 2.984, 19.327], [10.231, 2.97, 17.852], [7.775, 3.282, 18.376], [7.361, 2.864, 22.963], [3.268, 8.117, 23.393], [4.7, 4.619, 21.858], [0.704, 5.456, 15.86], [6.299, 6.492, 19.24], [0.866, 2.861, 21.395], [3.584, 2.868, 21.578], [8.98, 7.957, 17.95], [3.756, 0.906, 17.85], [7.555, 8.462, 16.472], [4.699, 8.121, 21.856], [4.701, 1.119, 21.857], [0.13, 6.73, 17.521], [0.824, 8.118, 23.354], [8.507, 4.614, 23.395], [2.338, 9.725, 17.404], [9.954, 8.117, 21.879], [8.093, 6.043, 18.563], [10.253, 1.092, 19.796], [7.384, 0.99, 19.35], [0.825, 1.119, 23.354], [8.511, 1.114, 23.396], [8.015, 3.282, 14.275], [8.838, 6.367, 21.585], [3.267, 4.619, 23.392], [7.489, 8.336, 19.281], [7.903, 9.121, 12.985], [3.545, 0.828, 15.757], [4.836, 2.988, 14.788], [6.999, 5.842, 14.845], [8.113, 5.115, 12.089], [9.047, 4.514, 18.22], [8.117, 0.732, 16.59], [5.945, 4.024, 12.961], [2.649, 9.71, 15.557], [7.119, 3.034, 11.283], [7.494, 10.086, 15.443], [8.384, 4.838, 15.012], [5.384, 6.761, 17.416], [-0.045, 0.089, 13.765], [9.192, 4.996, 16.518], [10.32, 1.738, 14.41], [5.007, 9.852, 17.808], [4.031, 4.595, 16.681], [10.125, 4.535, 14.304], [9.912, 9.827, 17.917]]}, "run_times": ["melt and quench of 2 cells with the learned potential PET-MAD, 64 runs (164 atoms): 3,128 to 5,920 s each on 4 vCPUs (AMD EPYC).", "r²SCAN relaxation, 128 runs (164 atoms): 128 to 1,549 s each on 16 vCPUs (AMD EPYC, Intel Xeon).", "HSE06 single point, 4 runs (164 atoms): 584 to 747 s each on 16 vCPUs (Intel Xeon)."]}